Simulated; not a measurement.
{"formula": "Pb2Nb2O3(SeO3)4", "space_group": "C2/c", "property": "relaxed structure and ground state", "method": {"name": "PBE0", "program": "dft", "in_general": "The crystal is relaxed with density functional theory in a plane-wave PAW code, using PBE0, a hybrid functional with a quarter of exact exchange, with spin. DFT starts from a learned potential's guess (PET-MAD or PET-OMat) where that lies near the starting structure, and from the starting structure too where the guess goes far. A few collinear magnetic orders are tried wherever a moment survives, and the relaxation keeps the starting symmetry unless such an order lowers it. All this is at 0 K, for perfectly ordered crystals, without zero-point energy, spin–orbit coupling, a Hubbard U or long-range dispersion forces. Here r²SCAN relaxes each crystal first and searches its magnetic orders. PBE0 then relaxes it again on a coarser k-mesh, and its energy is corrected to the usual mesh by the change that r²SCAN shows between the two. In HSE06, where we tested it, that leaves an error of about 2 meV per atom in an insulator, and up to 20 in a metal. Where both functionals give a crystal no moments and a gap of over 0.15 eV, and r²SCAN shows that the coarser mesh displaces its structure, that is corrected in the same way.", "caveats": ["Here k is in the reciprocal axes of the conventional cell. PBE0 is meant for wide gaps. In our tests, those that it put under 5 eV were 0.5 eV too wide on average, though ZnO's and AgCl's were a little too narrow.", "Spin–orbit coupling, which is left out, may narrow this gap. In our tests on 186 insulators with lead, pooled over methods from PBE and r²SCAN to hybrids and G₀W₀, it took 0.3 eV off the gap in the median, and up to 1.4."]}, "structure": {"cell": {"a": 26.66, "b": 7.133, "c": 7.747, "beta": 94.52}, "sites": [["Pb", "8f", 0.2041, 0.1068, 0.3151], ["Nb", "8f", 0.0707, 0.4925, 0.2378], ["Se", "8f", 0.0798, 0.0837, 0.5146], ["Se", "8f", 0.1886, 0.392, 0.9387], ["O", "4e", 0, 0.5, 0.25], ["O", "8f", 0.0747, 0.2324, 0.6876], ["O", "8f", 0.0752, 0.2304, 0.3396], ["O", "8f", 0.0747, 0.426, 0.019], ["O", "8f", 0.1405, 0.0305, 0.5304], ["O", "8f", 0.1478, 0.4995, 0.2896], ["O", "8f", 0.2169, 0.2364, 0.8166], ["O", "8f", 0.2331, 0.4376, 0.4511]], "relaxed_in": "PBE0", "starting_structure": "a measured one from the Crystallography Open Database", "before_relaxation": {"space_group": "C2/c", "cell": {"a": 26.493, "b": 7.001, "c": 7.686, "beta": 94.5}, "sites": [["Pb", "8f", 0.2024, 0.1119, 0.3125], ["Nb", "8f", 0.071, 0.4913, 0.2371], ["Se", "8f", 0.0787, 0.0733, 0.5139], ["Se", "8f", 0.1888, 0.391, 0.938], ["O", "4e", 0, 0.4969, 0.25], ["O", "8f", 0.074, 0.2281, 0.6875], ["O", "8f", 0.0751, 0.2215, 0.3364], ["O", "8f", 0.0747, 0.4265, 0.0152], ["O", "8f", 0.1396, 0.0171, 0.532], ["O", "8f", 0.1481, 0.4935, 0.2856], ["O", "8f", 0.2171, 0.2339, 0.8131], ["O", "8f", 0.2345, 0.4374, 0.4517]]}}, "values": {"volume_Å3_per_atom": 15.96, "density_g_per_cm3": 5.23, "formation_energy_eV_per_atom": -1.485, "band_gap_eV": 4.76, "least_direct_gap_eV": 4.79, "magnetic_order": "none"}, "measured": ["Measured at an unlisted temperature: a = 26.493 Å, b = 7.001 Å, c = 7.686 Å and β = 94.50° (Li et al., Inorganic Chemistry, 2010; COD 4315915). The relaxed volume is 3.3% larger. In the measured cell, the relaxed fractional coordinates put every atom within 0.10 Å of its measured place."], "notes_on_the_results": {"notes": ["Relaxed Pb₂Nb₂O₃(SeO₃)₄: space group C2/c, 46 atoms in the primitive cell, 15.96 Å³ per atom, 5.23 g/cm³", "Neighbours: Pb has 7 O at 2.39 to 3.01 Å [1 more O at 3.18 Å]. Nb has 6 O at 1.77 to 2.25 Å [NbO₆ octahedron, uneven bonds, angles 81 to 101°]. Se1 and Se2 have 3 O at 1.66 to 1.72 Å [SeO₃ trigonal pyramid]. O1 has 2 Nb at 1.90 Å (177° apart). O2, O3 and O6 have 1 Se at 1.71 to 1.72 Å and 1 Nb at 2.00 to 2.06 Å (Se–O–Nb 136 to 151°). O4 has 2 Nb at 1.77 and 2.25 Å (149° apart). O5 has 1 Se at 1.66 Å and 2 Pb at 2.53 and 2.85 Å. O7 has 1 Se at 1.68 Å and 2 Pb at 2.47 and 2.66 Å. O8 has 1 Se at 1.70 Å and 3 Pb (1 at 2.39, 1 at 2.67 and 1 at 3.01 Å). The shortest Nb–Nb distance is 3.79 Å.", "Formation energy: −1.485 eV per atom, from fcc Pb (space group Fm-3m), bcc Nb (space group Im-3m), trigonal Se (space group P3_121) and O₂ molecules.", "Magnetism: no moments.", "r²SCAN had relaxed the crystal to 15.74 Å³ per atom.", "Band gap (PBE0): 4.76 eV, indirect, from a point near k = (0.33, 0.39, −0.17) to a point near k = (0, 0.25, 0). At their nearest, the two edges' k-points lie 0.19 Å⁻¹ apart. The least direct gap is 4.79 eV, at a point near k = (0.15, 0.32, −0.09). Spin–orbit coupling, which is left out, may narrow this gap. In our tests on 186 insulators with lead, pooled over methods from PBE and r²SCAN to hybrids and G₀W₀, it took 0.3 eV off the gap in the median, and up to 1.4. On this structure r²SCAN's gap is 3.20 eV, and its least direct gap is 3.22 eV. Here k is in the reciprocal axes of the conventional cell. PBE0 is meant for wide gaps. In our tests, those that it put under 5 eV were 0.5 eV too wide on average, though ZnO's and AgCl's were a little too narrow."]}, "run_times": {"this_calculation": ["The learned potential PET-MAD, first guess at the structure, which DFT may not use (46 atoms): 17 s on 4 vCPUs (AMD EPYC).", "r²SCAN single point, 3 runs (46 atoms): from 29 s (15 k-points, spin-polarised) to 47 s (64 k-points) on 16 vCPUs, summing to 1.9 min.", "r²SCAN single point (46 atoms, 6 k-points): 11 s on 4 vCPUs (AMD EPYC).", "r²SCAN relaxation (46 atoms, 15 k-points, 7 steps): 36 s on 16 vCPUs (AMD EPYC).", "PBE0 relaxation (46 atoms, 6 k-points, 8 steps): 3.5 min on 16 vCPUs (AMD EPYC).", "r²SCAN single point with band energies, 3 runs (46 atoms, 15 k-points): from 20 s (bands at 15 k-points) to 49 s (bands at 40 k-points) on 16 vCPUs (Intel Xeon), summing to 90 s.", "PBE0 single point with band energies (46 atoms, 9 k-points, bands at 4 k-points): 53 s on 32 vCPUs (AMD EPYC).", "Together these used 2.5 vCPU-hours."]}}